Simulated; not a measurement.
{"formula": "Fe2Pd3Au", "space_group": "P4/mmm", "property": "surface energy and work function", "of": {"face": "(1 0 0)", "termination": "half a plane of Fe2Au, with 3 Pd at 1.38 Å beneath it as cut"}, "method": {"name": "r²SCAN on a slab", "program": "dft", "known_error": "In our r²SCAN tests on four faces of Fe and Ni, work functions were 0.25 to 1.0 eV too low, and Fe's mean surface energy matched measurement; other magnets' are untested."}, "notes": ["The slab was started in the crystal's magnetic order, and no other was tried at the face.", "The surface stress is rough: in our test on one face of a metal, it went from 0.8 to 1.9 N/m with the mesh and the thickness.", "The moments are sizes, for each element's outermost atoms, however deep those lie. Each is within a sphere whose radius is about 0.4 of its atom's shortest bond, so a change in that bond at the face changes the value by that alone.", "The cut leaves half of one plane on each side, and a face that ends in a whole plane can have very different values.", "The slab is bare and stoichiometric. A learned potential (PET-OMat) chose its cut and starting positions, from which r²SCAN relaxed it. A reconstruction may have been missed, and no other thickness was tried.", "The values leave out spin–orbit coupling.", "The remaining notes are on the crystal's structure and ground state.", "r²SCAN puts the magnetic metals Cr, Fe and Co too low in energy beside many of their compounds, so one that has been made can seem unstable, most of all where that element is among its competing phases.", "r²SCAN can give a metal moments that are too large, or that the real one lacks, and can choose the wrong order."], "values": {"surface_energy_J_per_m2": 1.7, "work_function_eV": 4.52, "tensile_surface_stress_averaged_over_directions_N_per_m": 1.8, "outer_atoms_move_out_from_slab_middle_A": {"Fe": -0.33, "Au": 0.11}, "moment_within_spheres_of_topmost_atoms_μB": {"Fe": 3.28, "Pd": 0.31}, "their_moment_within_spheres_in_the_crystal_μB": {"Fe": 3.32, "Pd": 0.31}}, "structure": {"cell": {"a": 2.763, "c": 11.444}, "sites": [["Fe", "2g", 0, 0, 0.1596], ["Pd", "1c", 0.5, 0.5, 0], ["Pd", "2h", 0.5, 0.5, 0.3135], ["Au", "1b", 0, 0, 0.5]], "relaxed_in": "r²SCAN", "starting_structure": "a calculated one from the Alexandria database", "slab": {"atoms": 48, "thickness_A": 11.1, "surface_cell": {"a": 2.76, "b": 22.89, "gamma": 90.0}}}, "ground_state": {"method": "r²SCAN", "program": "dft", "energy_above_hull_meV_per_atom": 18, "magnetic_order": "ferromagnetic"}, "notes_on_the_results": {"notes": ["The cut breaks 25.3 Fe–Pd (2.63 to 2.67 Å), 12.7 Pd–Au (2.89 Å), 9.5 Pd–Pd (2.76 Å), 6.3 Fe–Fe (2.76 Å) and 3.2 Au–Au (2.76 Å) bonds per nm², for the two new faces together.", "Another cut of this face gives 1.68 J/m², as the mean of its two sides.", "Another cut of this face gives 1.67 J/m²."]}, "run_times": {"this_property": ["The learned potential PET-OMat, first guess at the structure, which DFT may not use (6 atoms): 8 s on 4 vCPUs (AMD EPYC).", "The learned potential PET-OMat, screening and relaxations of candidate slabs, 3 runs (at most 96 atoms): from 31 s (1 face) to 3.3 min (14 faces) on 16 vCPUs (AMD EPYC), summing to 4.8 min.", "r²SCAN relaxation in a fixed cell, 5 runs (spin-polarised, cell with vacuum): from 9 s (6 atoms, 196 k-points, 4 steps) to 3.5 min (48 atoms, 28 k-points, 7 steps) on 16 vCPUs (AMD EPYC), summing to 8.2 min.", "r²SCAN single point (6 atoms, 400 k-points, spin-polarised, cell with vacuum): 70 s on 4 vCPUs (Intel Xeon).", "r²SCAN single point, 8 runs (spin-polarised): from 15 s (6 atoms, 2,400 k-points) to 3.8 min (48 atoms, 60 k-points, cell with vacuum) on 16 vCPUs, summing to 11 min.", "Together these used 6.6 vCPU-hours.", "These runs were for 5 cuts of its faces together."]}}